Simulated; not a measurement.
{"formula": "Mg3(BO3)2", "space_group": "Pnnm", "property": "point defect", "of": {"defect": "O vacancy", "site": ["O", "8h", 0.2019, 0.7044, 0.3609]}, "method": {"name": "r²SCAN supercell at one k-point, searched from several starting structures in PBEsol, corrected for its size, and set against HSE06's band edges", "program": "VASP 6.6.1, with our DFT code for the band edges and the permittivity, and pydefect 0.10.1 for the correction", "known_error": "Seven anion vacancies' levels were 0.6 eV from measured ones on average; formation energies were 0.5 eV off for Schottky and Frenkel pairs, nearly all in halides, and a like calculation of neutral oxygen vacancies was 0.8 eV off."}, "notes": ["The remaining notes are on the crystal's structure and ground state.", "The gap in r²SCAN is typically 20 to 30% too narrow, by our tests."], "structure": {"cell": {"a": 4.499, "b": 5.39, "c": 8.411}, "sites": [["Mg", "2a", 0, 0, 0], ["Mg", "4f", 0, 0.5, 0.1867], ["B", "4g", 0.4539, 0.2555, 0], ["O", "4g", 0.2508, 0.6793, 0], ["O", "8h", 0.2019, 0.7044, 0.3609]], "relaxed_in": "r²SCAN", "starting_structure": "a measured one from the Crystallography Open Database"}, "values": {"host_band_gap_eV": 7.27, "stable_charges": [2, 0, -1, -2], "transition_levels": [{"charges": "+2/0", "above_valence_band_eV": 3.78, "below_conduction_band_eV": 3.49}, {"charges": "0/-1", "above_valence_band_eV": 6.24, "below_conduction_band_eV": 1.03}, {"charges": "-1/-2", "above_valence_band_eV": 6.45, "below_conduction_band_eV": 0.82}], "formation_energy_with_fermi_level_at_valence_band_top_eV": {"+2": -5.14, "+1": -1.19, "0": 2.41, "-1": 8.65, "-2": 15.1}, "formation_energy_with_fermi_level_in_mid_gap_eV": 2.13, "growth_for_these_energies": {"favours_the_defect": "most", "chemical_potentials_from_elements_at_0_K_eV": {"O": -4.55}, "in_equilibrium_with": ["solid MgO from the Materials Project", "solid B₆O from the Materials Project"]}, "opposite_growth": {"chemical_potentials_from_elements_at_0_K_eV": {"O": -1.1}, "in_equilibrium_with": ["O₂ gas at 1000 K and 1 bar"], "adds_to_formation_energy_eV": 3.45}, "unpaired_electrons": {"+2": 0, "0": 0, "-1": 1, "-2": 0}, "capture_of_a_carrier": {"charge_before": 1, "captures": "electron", "zero_phonon_line_eV": 3.67, "relaxation_energy_eV": 2.44, "mean_phonon_energy_meV": 60, "huang_rhys_factor": 40.8, "classical_barrier_to_nonradiative_capture_eV": 0.16, "emission_peak_if_radiative_eV": 1.23, "emission_width_at_300_K_eV": 0.99}}, "ground_state": {"method": "r²SCAN", "program": "our DFT code", "energy_above_hull_meV_per_atom": 0, "magnetic_order": "none"}, "notes_on_the_results": {"notes": ["Charges from +2 to −2 were calculated, in a supercell of 88 atoms whose images lie 10.0 Å apart. There, at one mean-value k-point, away from Γ, VASP relaxed ten defect structures with PBEsol, and then, with r²SCAN, the best at each charge that the defect held. A relaxation stops, often at its first step in the second functional, once it is predicted to gain under 4 meV more in the first or 8 meV in the second, and that gain is counted. One that runs out of steps may have up to 50 meV left. The size correction (after Kumagai and Oba) uses a static permittivity of 7.0 to 7.4 by axis. Of two sites it is on the one that is lowest at a charge of +2, by 0.57 eV in PBEsol. Its other charges were started only there, and on another site its levels may differ.", "Aligned by the mean electrostatic potential, HSE06's valence-band top lies 0.90 eV below r²SCAN's, and its conduction-band bottom 0.19 eV above r²SCAN's, whose gap is 6.18 eV with the supercell's settings. Unless it is said below, a deep level stays put while those edges move, so its depth changes by that edge's shift.", "The level (+2/0) takes more than one electron at once (negative U), and there the charge +1 lies 0.18 eV higher.", "At a charge of +2, its nearest B (at first 1.39 Å away) moves about 0.5 Å outwards. At a charge of 0, its nearest B (at first 1.39 Å away) moves about 0.15 Å inwards. At a charge of −1, with one unpaired electron and 49% of the atoms' spin on two B, its nearest B (at first 1.39 Å away) moves about 0.05 Å outwards. At a charge of −2, its nearest B (at first 1.39 Å away) moves by under 0.05 Å on average.", "At a charge of +1 the defect can capture an electron from the conduction-band bottom, which frees 3.67 eV. The atoms then move, by 3.3 amu^½ Å in mass-weighted distance, and give 2.44 eV to phonons, so the emission peaks at 1.23 eV. Of that relaxation, 0.46 eV is the correction for the cell's size, mostly for the ions' polarisation beyond it. The motion and its forces are only those within the cell. By the forces that set off that motion, the phonons' mean energy is 60 meV, and so the Huang–Rhys factor is 41. That makes the band 0.90 eV wide at half its height in the cold, and 0.99 eV at 300 K. The two states' parabolas cross 0.16 eV up, which is the classical barrier to capture without light. Any error in HSE06's gap passes into these energies. This capture is at the level (+1/0), 3.60 eV above the valence-band top and 3.67 eV below the conduction-band bottom. That isn't among the levels above, since the state at a charge of +1 misses being stable by 0.18 eV where it comes nearest. In that state, with one unpaired electron and 45% of the atoms' spin on one B and one O, its nearest B (at first 1.39 Å away) moves about 0.2 Å outwards. Stiff modes rule the phonons' mean energy, so the Huang–Rhys factor is a lower bound. The electron is taken from its band's edge, though by this method it first traps itself in this crystal, by perhaps 1.39 eV, which would lower the zero-phonon line by as much. In our tests in GaN, this method's emission peaks were 0.15 to 0.9 eV too low.", "O₂ is taken as no richer than at 1000 K and 1 bar, and all else is at 0 K. With the Fermi level less than 2.57 eV above the valence-band top its energy is below zero, so it would form until it had pushed the Fermi level back.", "By this method, the last electron at a charge of −1 and −2 is bound hardly more deeply, if at all, than one that traps itself in the perfect crystal, which gains perhaps 1.39 eV with its self-interaction avoided. So it may belong or pass to the host, and those charges may not be stable. The charge −1 is stable by only 0.11 eV, which is within this method's error, so it may not be stable at all. HSE06 often makes so wide a gap too narrow, by a few tenths of an eV or, in the widest, by over 2 eV, so levels may lie further from one edge or both than is given, and one just inside the true gap may be missed. The edges' error also passes into the formation energies of charged states, and of those with a shallow or localised carrier."]}, "run_times": {"this_property": ["Our DFT code, r²SCAN single point (22 atoms, 48 k-points): 7 s on 4 vCPUs (AMD EPYC).", "Our DFT code, HSE06 single point with band energies (22 atoms, 32 k-points, bands at 1 k-point): 38 s on 16 vCPUs (AMD EPYC).", "Our DFT code, r²SCAN single point with band energies (22 atoms, 108 k-points, bands at 4 k-points): 11 s on 4 vCPUs (AMD EPYC).", "Our DFT code, r²SCAN DFPT Γ-point phonons, permittivity and Born charges with their ground state (22 atoms, 48 k-points, further k-points of its own for the field's response): 25 s on 16 vCPUs (AMD EPYC).", "pydefect, finite-size charge corrections, 14 runs: 2 s each on 4 vCPUs (AMD EPYC), summing to 28 s.", "Its runs, timed or not, include those on the perfect crystal, and any on an element, but not those behind its hull of competing phases."]}}